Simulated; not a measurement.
{"material": "amorphous SiO₂/largely crystalline HfO₂ with an oxide layer of 75% Mo and 25% Dy", "family": "dipole layers between amorphous silica and largely crystalline hafnia", "design": {"dopant": "Mo", "codopant": "Dy", "share": 25}, "added_cations_1e14_per_cm2": {"Dy": 1.81, "Mo": 5.44}, "method": "Learned potentials made this structure. NEP89 quenched the two films, and PET-MAD relaxed them, and then, with every mass set to 25 u, melted the middle of the stack at 5000 K, held it at 3200 K for 4.5 ps, cooled it to 1400 K in 9 ps and then to 100 K, and relaxed it. r²SCAN in our DFT code at 500 eV (PAW, Γ point, dipole correction) then relaxed it for up to 12 steps, towards 0.12 eV/Å. Atoms tagged 0 stayed where the potentials put them, and those tagged 2 moved as one body. The undoped stacks' and crystalline oxides' values were calculated beforehand in our DFT code, with the same PAW files. A threshold shift is the vacuum step of a blank, which is the same stack with a layer of HfO₂, less this stack's. The learned potential is poor for open 4f shells, so it melted Y in place of Dy, and only the DFT relaxation tells the two apart. There Dy is trivalent, with its 4f electrons held in the core, so their levels are left out of the gap.", "check_against_measurements": "This method missed its check: for six elements, differences between mean shifts were 0.32 V off, where 0.25 was allowed and predicting no change gives 0.44. That supports a large change's direction, and not its size. The other quantities are unchecked. Measured with Dy alone, in other stacks: about −0.25 V from a 1 nm cap, of which an unknown share reached the interface (Van Elshocht et al., Journal of Vacuum Science and Technology B 27, 209, 2009). No measured shift was compared for Mo.", "limits": "There is no silicon channel, gate metal or fixed charge, and the layer was put at the interface by hand. The potentials have no explicit long-range electrostatics. PET-MAD's energies favour large dipoles more than r²SCAN's do, so it probably exaggerates differences between layers. The slab's free faces can set its gap. The melt's height is fixed by an assumed volume for each oxide, which the added thickness mostly repeats.", "note": "This is one small glass. Its step scatters from glass to glass by 0.6 to 1.2 V, depending on the layer, so only the mean of many is a prediction. A state's shares are as our DFT code divides it among the atoms, and another division would give other shares.", "caution": "Some of these results are doubtful; see the notes after them.", "zero_of_the_shifts": "The blank only adds HfO₂ to HfO₂, which should shift nothing, yet its vacuum step lies 0.26 ± 0.05 V from that of the stack with no layer, for an unknown cause. So the zero of these shifts is unsure by about that much, and those from the blank were mostly more negative than the measured ones. This layer's mean shift is negative from the blank and positive from the stack with no layer, so the calculation doesn't show which way it moves a threshold.", "threshold_shift_of_all_cells_V": {"mean": -0.153, "standard_error": 0.077, "cells": 123, "mean_from_the_stack_with_no_layer": 0.105}, "r2SCAN": {"vacuum_step_hafnia_less_silica_eV": -0.679, "slab_gap_eV": 1.341, "highest_filled_state_shares": {"Si": 0.0, "O": 0.95, "Hf": 0.04, "Mo": 0.0, "Dy": 0.0}, "lowest_empty_state_shares": {"Si": 0.01, "O": 0.38, "Hf": 0.02, "Mo": 0.6, "Dy": 0.0}, "threshold_shift_V": -1.723, "largest_force_left_eV_per_angstrom": 0.153, "dopants": {"Dy": {"effective_coordination_number": 5.7, "oxygen_bond_angstrom": 2.251, "share_of_its_oxygens_on_Si": 0.08, "share_of_its_oxygens_on_Hf": 0.62}, "Mo": {"effective_coordination_number": 3.92, "oxygen_bond_angstrom": 1.775, "share_of_its_oxygens_on_Si": 0.13, "share_of_its_oxygens_on_Hf": 0.48}}, "Si_O_Si_bridges": 46, "oxygens_on_one_Si": 4, "O_O_bonds": 0}, "structure_from_the_learned_potentials": {"cell_angstrom": [10.5, 10.5, 30.0], "elements": "Si O O O O O Si Si Si O O Si O O O O Si O Si O O Si Si O O O Si O O Si O O Si Si O Si O Si O O Si Si Si O O O O O Si O O O O O O O O O Si O O O Si O Si O Si O O O Si O Hf Hf Hf O O O O O O O O O O O O Hf Hf Hf O O Hf Hf Hf O Hf Hf O Hf Hf O O O O O Hf O O O Hf Hf O Hf O O O Hf O Hf O O O O O O O O Hf O O O O O O Hf Hf Hf O Hf O O O O Mo O Dy O Mo O O O O Mo Dy O O O O O Mo O O Mo O O O O O O O O Mo", "tags": "11100010111010010101100000010100011110001100100101010010101101101001010122221122211221111112112221212121112211112111221221111222221221212221112211111111111111111111111111111", "positions_angstrom": [[9.619, 6.467, 10.681], [9.075, 5.33, 9.673], [4.669, 10.362, 10.008], [1.648, 9.165, 5.474], [3.771, 7.743, 5.096], [7.476, 1.032, 5.737], [2.797, 2.454, 11.927], [8.667, 5.42, 8.15], [5.09, 8.113, 12.929], [8.02, 1.839, 12.598], [5.058, 5.077, 10.165], [5.131, 8.196, 5.883], [8.785, 9.516, 11.465], [7.151, 5.95, 8.03], [3.136, 3.356, 7.039], [6.589, 8.603, 12.584], [9.757, 3.975, 6.128], [8.256, 6.99, 11.394], [4.71, 3.02, 7.011], [3.83, 2.921, 10.792], [1.673, 4.354, 9.242], [0.182, 9.459, 6.09], [2.316, 7.725, 5.792], [6.136, 0.165, 7.759], [9.752, 8.157, 5.753], [8.655, 4.036, 7.316], [6.038, 0.501, 6.2], [0.791, 9.281, 12.197], [9.465, 2.635, 5.322], [1.457, 4.631, 10.851], [4.958, 1.707, 6.073], [1.26, 6.576, 5.373], [10.224, 6.617, 5.938], [4.295, 0.114, 11.584], [3.22, 2.942, 13.451], [5.148, 3.473, 10.045], [9.762, 7.246, 21.247], [5.891, 5.716, 7.041], [1.317, 1.88, 8.341], [0.708, 3.971, 6.845], [6.182, 10.266, 9.351], [4.081, 6.156, 10.846], [0.189, 0.71, 8.5], [9.818, 6.382, 7.509], [7.15, 0.794, 10.152], [0.458, 9.828, 7.666], [9.933, 0.17, 5.374], [6.465, 3.106, 10.868], [9.016, 1.282, 6.09], [1.386, 3.177, 11.599], [6.062, 6.858, 5.867], [0.107, 0.156, 10.014], [9.345, 1.273, 7.711], [4.539, 5.926, 7.933], [3.656, 7.36, 9.816], [2.402, 7.455, 7.402], [10.352, 7.859, 10.172], [9.585, 5.311, 5.2], [10.286, 9.331, 10.897], [2.753, 5.431, 11.392], [4.741, 8.423, 7.454], [2.853, 0.85, 11.839], [7.564, 8.468, 11.301], [5.104, 2.772, 8.556], [6.879, 1.668, 11.519], [5.697, 9.625, 5.377], [1.774, 3.389, 7.91], [0.242, 5.555, 11.411], [5.662, 4.224, 6.442], [4.826, 6.742, 12.135], [3.788, 7.325, 8.209], [6.784, 8.791, 9.875], [4.393, 4.477, 24.464], [7.893, 9.73, 24.482], [6.142, 1.813, 23.367], [7.893, 0.698, 23.09], [0.819, 7.424, 19.057], [3.642, 8.864, 16.676], [6.144, 8.435, 24.852], [4.394, 3.224, 22.879], [7.896, 8.479, 22.897], [7.001, 8.949, 16.172], [2.6, 9.992, 20.976], [6.14, 5.625, 24.897], [6.139, 0.379, 24.903], [2.658, 6.728, 17.309], [6.115, 7.36, 21.28], [6.682, 2.982, 17.2], [0.876, 8.843, 20.707], [2.655, 6.294, 19.444], [6.246, 9.802, 20.922], [4.393, 0.697, 23.082], [9.765, 6.082, 19.48], [0.691, 3.165, 20.684], [4.392, 9.732, 24.479], [0.892, 0.698, 23.083], [0.892, 4.479, 24.47], [7.864, 3.1, 20.746], [4.395, 8.477, 22.896], [2.667, 0.89, 19.416], [7.891, 4.477, 24.468], [2.651, 2.317, 21.187], [2.642, 0.381, 24.9], [7.474, 2.168, 18.97], [5.452, 6.615, 16.92], [2.594, 7.351, 21.186], [2.644, 7.067, 23.376], [9.639, 3.185, 24.843], [9.309, 4.374, 20.334], [7.619, 9.866, 18.774], [4.558, 3.346, 20.797], [7.985, 8.63, 20.741], [9.646, 8.438, 24.853], [4.425, 8.763, 20.779], [9.744, 8.741, 17.136], [1.499, 9.41, 15.332], [7.893, 5.953, 23.084], [9.642, 1.816, 23.371], [10.301, 4.166, 14.83], [9.644, 7.068, 23.378], [2.644, 5.626, 24.897], [9.581, 2.049, 21.296], [6.13, 1.896, 21.241], [8.044, 7.158, 19.327], [3.002, 1.078, 17.192], [2.644, 3.186, 24.835], [0.888, 3.225, 22.886], [9.644, 0.381, 24.904], [2.643, 1.814, 23.366], [7.892, 3.226, 22.882], [9.656, 9.734, 20.679], [9.642, 5.626, 24.898], [0.894, 5.95, 23.083], [0.405, 1.108, 13.959], [0.893, 8.476, 22.896], [6.082, 0.693, 19.476], [0.892, 9.732, 24.478], [6.143, 7.068, 23.376], [6.141, 3.183, 24.836], [1.255, 8.43, 17.192], [1.185, 5.009, 19.986], [1.086, 2.057, 19.161], [4.394, 5.95, 23.079], [2.643, 8.438, 24.85], [4.311, 3.947, 14.547], [9.39, 9.347, 14.329], [9.034, 2.334, 14.405], [4.072, 9.234, 12.39], [9.854, 5.634, 15.763], [8.426, 6.294, 15.146], [7.777, 3.321, 15.721], [1.538, 9.759, 18.656], [8.64, 0.756, 16.231], [0.447, 9.864, 13.952], [6.049, 6.082, 19.408], [0.626, 6.894, 15.678], [5.511, 1.006, 12.191], [4.793, 7.817, 14.499], [9.747, 5.378, 17.572], [3.976, 4.858, 19.666], [4.091, 7.085, 16.085], [5.685, 4.311, 13.674], [6.741, 4.641, 18.04], [8.238, 9.735, 17.03], [4.843, 3.178, 16.037], [4.331, 7.477, 19.284], [3.536, 5.521, 15.079], [4.41, 10.089, 19.094], [4.476, 2.088, 19.265], [4.408, 0.442, 14.932], [5.894, 0.87, 17.25], [6.313, 4.418, 20.857], [4.33, 0.142, 16.586]]}, "structure_after_r2SCAN": {"cell_angstrom": [10.5, 10.5, 30.0], "elements": "Si O O O O O Si Si Si O O Si O O O O Si O Si O O Si Si O O O Si O O Si O O Si Si O Si O Si O O Si Si Si O O O O O Si O O O O O O O O O Si O O O Si O Si O Si O O O Si O Hf Hf Hf O O O O O O O O O O O O Hf Hf Hf O O Hf Hf Hf O Hf Hf O Hf Hf O O O O O Hf O O O Hf Hf O Hf O O O Hf O Hf O O O O O O O O Hf O O O O O O Hf Hf Hf O Hf O O O O Mo O Dy O Mo O O O O Mo Dy O O O O O Mo O O Mo O O O O O O O O Mo", "tags": "11100010111010010101100000010100011110001100100101010010101101101001010122221122211221111112112221212121112211112111221221111222221221212221112211111111111111111111111111111", "positions_angstrom": [[9.634, 6.454, 10.673], [9.093, 5.316, 9.664], [4.716, 10.362, 10.004], [1.648, 9.165, 5.474], [3.771, 7.743, 5.096], [7.476, 1.032, 5.737], [2.837, 2.453, 11.891], [8.667, 5.42, 8.15], [5.12, 8.115, 12.916], [8.095, 1.873, 12.557], [5.094, 5.086, 10.158], [5.131, 8.196, 5.883], [8.799, 9.493, 11.462], [7.151, 5.95, 8.03], [3.136, 3.356, 7.039], [6.613, 8.604, 12.563], [9.757, 3.975, 6.128], [8.267, 6.971, 11.376], [4.71, 3.02, 7.011], [3.865, 2.924, 10.76], [1.684, 4.365, 9.228], [0.182, 9.459, 6.09], [2.316, 7.725, 5.792], [6.136, 0.165, 7.759], [9.752, 8.157, 5.753], [8.655, 4.036, 7.316], [6.038, 0.501, 6.2], [0.822, 9.332, 12.142], [9.465, 2.635, 5.322], [1.481, 4.633, 10.84], [4.958, 1.707, 6.073], [1.26, 6.576, 5.373], [10.224, 6.617, 5.938], [4.354, 0.122, 11.578], [3.34, 2.938, 13.376], [5.185, 3.482, 10.03], [9.743, 7.053, 21.058], [5.891, 5.716, 7.041], [1.317, 1.88, 8.341], [0.708, 3.971, 6.845], [6.22, 10.261, 9.346], [4.106, 6.157, 10.837], [0.189, 0.71, 8.5], [9.818, 6.382, 7.509], [7.205, 0.777, 10.137], [0.458, 9.828, 7.666], [9.933, 0.17, 5.374], [6.522, 3.097, 10.808], [9.016, 1.282, 6.09], [1.424, 3.169, 11.566], [6.062, 6.858, 5.867], [0.086, 0.164, 10.006], [9.345, 1.273, 7.711], [4.539, 5.926, 7.933], [3.671, 7.363, 9.813], [2.402, 7.455, 7.402], [10.361, 7.852, 10.16], [9.585, 5.311, 5.2], [10.285, 9.326, 10.872], [2.781, 5.425, 11.376], [4.741, 8.423, 7.454], [2.903, 0.849, 11.798], [7.58, 8.448, 11.283], [5.104, 2.772, 8.556], [6.946, 1.68, 11.489], [5.697, 9.625, 5.377], [1.774, 3.389, 7.91], [0.267, 5.555, 11.398], [5.662, 4.224, 6.442], [4.842, 6.75, 12.122], [3.788, 7.325, 8.209], [6.817, 8.778, 9.848], [4.367, 4.285, 24.291], [7.867, 9.538, 24.309], [6.117, 1.621, 23.194], [7.867, 0.506, 22.917], [0.78, 7.23, 18.814], [3.56, 8.719, 16.566], [6.119, 8.244, 24.678], [4.368, 3.032, 22.706], [7.871, 8.287, 22.724], [7.162, 8.987, 15.848], [2.608, 9.801, 20.83], [6.115, 5.433, 24.724], [6.114, 0.187, 24.73], [2.75, 6.516, 17.116], [6.086, 7.166, 21.097], [7.007, 2.76, 16.931], [0.852, 8.649, 20.528], [2.62, 6.102, 19.275], [6.22, 9.615, 20.708], [4.367, 0.505, 22.909], [9.742, 5.88, 19.292], [0.662, 2.983, 20.517], [4.367, 9.54, 24.306], [0.867, 0.506, 22.91], [0.867, 4.287, 24.297], [7.86, 2.901, 20.604], [4.37, 8.285, 22.723], [2.627, 0.715, 19.288], [7.866, 4.285, 24.295], [2.613, 2.127, 21.022], [2.617, 0.19, 24.727], [7.502, 1.981, 18.82], [5.617, 6.704, 16.893], [2.539, 7.152, 21.001], [2.619, 6.875, 23.204], [9.614, 2.993, 24.67], [9.282, 4.18, 20.159], [7.588, 9.68, 18.559], [4.544, 3.167, 20.64], [7.954, 8.41, 20.573], [9.62, 8.246, 24.68], [4.412, 8.571, 20.605], [9.806, 8.99, 16.904], [1.477, 9.338, 15.171], [7.868, 5.761, 22.911], [9.616, 1.624, 23.198], [10.437, 4.167, 14.523], [9.619, 6.876, 23.205], [2.619, 5.434, 24.724], [9.57, 1.854, 21.126], [6.117, 1.708, 21.07], [8.005, 6.951, 19.152], [2.958, 0.981, 17.05], [2.618, 2.994, 24.662], [0.863, 3.033, 22.712], [9.618, 0.189, 24.731], [2.617, 1.622, 23.193], [7.867, 3.034, 22.709], [9.619, 9.523, 20.488], [9.617, 5.434, 24.724], [0.869, 5.758, 22.91], [0.883, 1.346, 13.844], [0.868, 8.284, 22.723], [6.05, 0.549, 19.3], [0.867, 9.54, 24.305], [6.118, 6.876, 23.203], [6.116, 2.992, 24.664], [1.231, 8.29, 17.015], [1.143, 4.82, 19.774], [1.046, 1.869, 18.994], [4.369, 5.758, 22.906], [2.617, 8.246, 24.677], [4.641, 3.84, 14.31], [9.474, 10.088, 14.197], [9.248, 2.254, 14.324], [4.114, 9.247, 12.383], [9.701, 5.408, 15.598], [8.415, 6.196, 14.836], [8.239, 3.572, 15.664], [1.524, 9.555, 18.554], [8.468, 1.013, 16.228], [0.634, 10.123, 13.825], [6.022, 5.866, 19.207], [0.446, 6.741, 15.806], [5.574, 1.023, 12.171], [4.83, 7.784, 14.476], [9.543, 5.162, 17.429], [3.931, 4.688, 19.561], [4.2, 6.972, 16.043], [5.884, 4.292, 13.294], [6.439, 4.314, 17.774], [8.23, 9.827, 16.855], [5.334, 2.839, 15.565], [4.299, 7.286, 19.124], [3.916, 5.349, 15.047], [4.392, 9.906, 18.849], [4.423, 1.88, 19.148], [4.37, 0.215, 14.866], [5.9, 0.732, 17.105], [6.31, 4.222, 20.643], [4.289, 0.005, 16.535]]}, "notes_on_the_results": {"known_limit": "Where our DFT code holds a lanthanide's 4f shell in the core, it uses pslibrary's PAW files with an added f projector. That projector was set by agreement with VASP, so a repeat in VASP isn't wholly independent. "}, "run_times": ["melt and quench of 2 cells with the learned potential PET-MAD, 64 runs (173 atoms): 3,286 to 8,444 s each on 4 vCPUs (AMD EPYC, Intel Xeon).", "r²SCAN relaxation in our DFT code, 126 runs (173 atoms): 131 to 970 s each on 16 vCPUs (AMD EPYC, Intel Xeon).", "HSE06 single point in our DFT code, 4 runs (173 atoms): 811 to 1,374 s each on 16 vCPUs (AMD EPYC, Intel Xeon)."]}